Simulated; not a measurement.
{"what": "Modifying a surface, as before an etch: S replaced by 2 O, on a monolayer of MoS₂", "coverage": "8 exchanges in the cell, which is 5.7 per nm², or 1/2 for each (1×1) cell of the unreconstructed face", "series": "The coverage changes, through 1, 4, 8, 12 and 16 in the cell.", "method": "Plane-wave PAW DFT in our DFT code, with a smooth cutoff centred on 570 eV, a Γ-centred 3×3 mesh, a dipole correction, and Gaussian smearing of 0.02 eV, extrapolated to zero. Slabs and gases were relaxed in r²SCAN+rVV10. RPBE, rev-vdW-DF2 and HSE06 are single points on the r²SCAN+rVV10 structures and lattice, and of those only rev-vdW-DF2 has dispersion. The cell keeps the untreated lattice, so a modified layer can be strained. Energies have no zero-point, thermal or spin–orbit terms, and none is a barrier. Each slab's energy had a search for lower electronic states, spin-polarised ones included (a lighter one in HSE06). Each gas is the lowest of a few shapes, in each functional's own lowest spin, which needn't be the measured ground state.", "starting_surface": "Mo₁₆S₃₂, over 139.5 Å². The sheet has the bulk crystal's lattice, and its lowest plane of atoms is held.", "search": "Basin hopping with short anneals, on the learned potentials PET-MAD-XS and PET-MAD-S (1.6), which have no spin, tried 33,005 structures, with the added atoms on the surface, in its bonds and beneath it. From the lowest, 200 more were tried on another learned potential. In at least one round the lowest there didn't count, as part of its layer had come off or stood too high. The lowest structures at a neighbouring coverage (after a further search) were also tried here, first on a learned potential. The surface's own atoms could move, but none was added or lost beyond the exchange, which fixes only the net composition. A structure didn't count if a molecule had come off, if two like added atoms had bonded, if one lay among the held atoms, or if it stood over 6 Å above the starting top. DFT calculated 18 of them and relaxed 11, with PET-MAD-S choosing the optimiser's steps. The lowest in this cell needn't be the real surface's form, nor one that it can reach.", "known_errors": "This surface's values haven't been checked against measurements. On elemental metals, r²SCAN+rVV10 overbound 14 measured adatoms by a mean 12% of their bonds (0.41 eV), and RPBE erred by 5%. Against nine measured enthalpies of reactions among main-group gases, the bare electronic energies were off by a mean 2% (0.16 eV) in r²SCAN+rVV10, 8% in RPBE, 5% in rev-vdW-DF2 and 2% in HSE06. Against four of tungsten's fluorides, which also lack spin–orbit coupling, r²SCAN+rVV10 overbound by a mean 7% (0.9 eV). Removal energies haven't been checked against measurements, and aren't etch rates. They can jump by several eV between coverages, with how well the hole heals. Of about 1,600 whose remaining atoms another calculation also reached, a fifth were over 10% lower with the rest in its lowest known form. RPBE's removal energies can be far below the others'. In one test each on Si, TiN and HfO₂, relaxing the slabs in RPBE at its own volume raised them by 1, 5 and 19% (up to 0.65 eV), which closed under a fifth of that difference. A second search, twice as hard and from another seed, ended over 0.05 eV a cell above or below the first in 3 of 78 plain overlayers, and in 33 of 76 rebuilt layers. Those 33 differed by a median 3% of the mean reaction energy (0.04 eV), and four by over 10%. On the same structures and one k-point, VASP differed from our DFT code by a mean 0.7% in both 173 reaction energies (0.01 eV) and 100 removal energies (0.03 eV). Lower structures can still have been missed. A rebuilt layer's shift of levels depends on the structure that its search ended in, which all the methods share. In 76 such layers a second search moved it by a mean 22% (0.24 eV) in r²SCAN+rVV10, and by up to 2 eV, with a change of sign. It moved 78 plain overlayers' shifts by a mean 4%, and seven of those by 0.05 to 0.5 eV.", "lowest_structure_in_r²SCAN+rVV10": "Back bonds broken in the cell, besides those of the atoms that were exchanged: 6. Added atoms that lie beneath a neighbour: 4.", "reaction_energies_eV (negative is downhill)": [{"reaction": "S(surface) + 2 H₂O(g) → 2 O(surface) + H₂S(g) + H₂(g)", "mean_from_the_starting_surface": {"r²SCAN+rVV10": 2.48, "RPBE": 2.59, "rev-vdW-DF2": 2.48, "HSE06": 3.08}, "methods_on_its_sign": "they agree", "mean_from_4_to_8_in_the_cell": {"r²SCAN+rVV10": 1.96, "RPBE": 2.17, "rev-vdW-DF2": 1.97, "HSE06": 2.52}}, {"reaction": "S(surface) + O₂(g) → 2 O(surface) + 1/2 S₂(g)", "mean_from_the_starting_surface": {"r²SCAN+rVV10": -1.67, "RPBE": -1.36, "rev-vdW-DF2": -1.6, "HSE06": -1.21}, "methods_on_its_sign": "they agree"}], "taking_off_an_atom": {"about": "The energy to take one atom of the surface into the gas, alone or with ligands from within 5 Å. PET-MAD-S ranked up to 12 unlike atoms that have enough within that reach, mostly with only their own and the nearest others, and DFT relaxed what the easiest of those left behind. That had no further search, so each value is an upper bound on its reaction's energy in this cell. A lone atom was taken from a modified site. Bonds and moves are net changes, since a like atom can drop into the hole. Only these products were tried.", "from_this_surface": [{"leaves_as": "SO₂(g)", "its_unpaired_electrons_in_r²SCAN+rVV10": 0, "energy_eV": {"r²SCAN+rVV10": 1.87, "RPBE": 0.41, "rev-vdW-DF2": 1.29, "HSE06": 1.88}, "methods_on_the_sign": "they agree", "bonds_cut": {"O–S": 2}, "net_bonds_gained_by_the_rest": {"Mo–O": 1}, "its_ligands": "It had 2 of its 2 ligands already.", "atoms_tried": 8, "largest_move_of_the_rest_Å": 0.56}, {"leaves_as": "MoO₃(g)", "its_unpaired_electrons_in_r²SCAN+rVV10": 0, "energy_eV": {"r²SCAN+rVV10": 6.53, "RPBE": 3.87, "rev-vdW-DF2": 5.7, "HSE06": 6.38}, "methods_on_the_sign": "they agree", "bonds_cut": {"Mo–S": 4, "Mo–O": 4, "O–S": 2}, "net_bonds_gained_by_the_rest": {"Mo–O": 2}, "its_ligands": "It had 2 of its 3 ligands, but by the net change it left 1 of those behind, and took 2 from other atoms.", "atoms_tried": 12, "largest_move_of_the_rest_Å": 1.85}], "from_the_starting_surface": [{"leaves_as": "S(g)", "its_unpaired_electrons_in_r²SCAN+rVV10": 2, "energy_eV": {"r²SCAN+rVV10": 6.11, "RPBE": 5.17, "rev-vdW-DF2": 6.06, "HSE06": 5.93}, "methods_on_the_sign": "they agree", "bonds_cut": {"Mo–S": 3}, "atoms_tried": 1, "largest_move_of_the_rest_Å": 0.07}]}, "the_modified_layer": {"about": "All in r²SCAN+rVV10, as means over each group. For the surface's own atoms, two numbers are the values before and after the modification. Bonds are judged by distance. A back bond joins two of the starting surface's atoms, other than H and terminal groups, and counts as broken once it's 25% longer or another atom has gone into it. ICOHP (more negative for a stronger covalent bond, and not a bond energy) and the bond order ICOBI come from our DFT code's own, still provisional projection, and compare only between bonds of the same elements. Bader's charges are left out where their basins are in doubt. Löwdin's depend on the projection, and show only trends.", "added_atoms": [{"atoms": "8 O, bonded to 3 Mo", "height_over_those_Å": 1.05, "Bader_charge_e": -1.02, "Löwdin_charge_e": -0.59, "O–Mo": {"length_Å": 2.075, "range_Å": [2.0, 2.13], "ICOHP_eV": -3.76, "ICOBI": 0.57}}, {"atoms": "4 O, bonded to 1 S", "height_over_those_Å": 0.65, "Bader_charge_e": -1.34, "Löwdin_charge_e": -0.69, "O–S": {"length_Å": 1.422, "ICOHP_eV": -14.84, "ICOBI": 1.22}}, {"atoms": "2 O, bonded to 1 Mo and 1 S, with at least one of those over 0.6 Å above it", "height_over_those_Å": 0.67, "Bader_charge_e": -1.31, "Löwdin_charge_e": -0.71, "O–Mo": {"length_Å": 2.089, "ICOHP_eV": -3.51, "ICOBI": 0.47}, "O–S": {"length_Å": 1.509, "ICOHP_eV": -11.53, "ICOBI": 0.85}}, {"atoms": "2 O, bonded to 2 Mo and 1 S, with at least one of those over 0.6 Å above it", "height_over_those_Å": 0.45, "Bader_charge_e": -1.25, "Löwdin_charge_e": -0.7, "O–Mo": {"length_Å": 2.101, "ICOHP_eV": -3.27, "ICOBI": 0.42}, "O–S": {"length_Å": 1.642, "ICOHP_eV": -7.81, "ICOBI": 0.58}}], "lowest_and_highest_added_atom_over_the_starting_top_Å": [-0.51, 2.0], "mean_distance_to_the_nearest_like_added_atom_Å": {"O": 2.48}, "the_surface's_atoms": [{"atoms": "6 Mo, bonded to 1 O of the added atoms", "rise_Å": 0.01, "Bader_charge_e": [1.33, 1.46], "change_of_Löwdin_charge_e": 0.16, "back_bonds_an_atom": {"before": 6.0, "kept": 5.0, "lost_in_the_exchange": 1.0}, "kept_back_bonds": {"to": "S", "length_Å": [2.403, 2.418], "ICOHP_eV": [-3.46, -3.42], "ICOBI": [0.652, 0.658]}}, {"atoms": "6 Mo, bonded to 2 O of the added atoms", "rise_Å": 0.0, "Bader_charge_e": [1.33, 1.58], "change_of_Löwdin_charge_e": 0.3, "back_bonds_an_atom": {"before": 6.0, "kept": 4.0, "broken": 0.5, "lost_in_the_exchange": 1.5}, "kept_back_bonds": {"to": "S", "length_Å": [2.403, 2.412], "ICOHP_eV": [-3.46, -3.51], "ICOBI": [0.652, 0.679]}}, {"atoms": "4 Mo, bonded to 3 O of the added atoms", "rise_Å": 0.06, "Bader_charge_e": [1.33, 1.66], "change_of_Löwdin_charge_e": 0.43, "back_bonds_an_atom": {"before": 6.0, "kept": 3.0, "broken": 0.8, "lost_in_the_exchange": 2.2}, "kept_back_bonds": {"to": "S", "length_Å": [2.403, 2.442], "ICOHP_eV": [-3.46, -3.36], "ICOBI": [0.652, 0.681]}}, {"atoms": "2 S, bonded to 4 O of the added atoms", "rise_Å": 1.23, "Bader_charge_e": [-0.66, 3.98], "change_of_Löwdin_charge_e": 2.64, "back_bonds_an_atom": {"before": 3.0, "kept": 0.0, "broken": 3.0}}], "broken_back_bonds_in_the_cell": 6}, "levels_eV": {"about": "The edges are the highest filled and lowest empty levels on the mesh, from the vacuum over the top face.", "edges": {"r²SCAN+rVV10": {"before": {"whole_slab": [-6.16, -4.4]}, "after": {"whole_slab": [-7.18, -6.41]}}, "HSE06": {"before": {"whole_slab": [-6.38, -4.23]}, "after": {"whole_slab": [-7.61, -6.44]}}}, "rise_of_the_vacuum_level_over_the_held_atoms'_potential": {"r²SCAN+rVV10": 1.76, "RPBE": 1.68, "rev-vdW-DF2": 1.69, "HSE06": 1.94}}, "other_structures": {"others_that_r²SCAN+rVV10_relaxed_to_within_0.01_to_0.2_eV_a_cell": 5}, "structure": {"about": "Relaxed in r²SCAN+rVV10, in Cartesian Å, and without its 0 deepest atoms.", "cell": [[12.693, 0.0, 0.0], [-6.346, 10.992, 0.0], [0.0, 0.0, 23.0]], "added": ["O 4.93 10.90 7.12", "O 1.97 5.23 7.04", "O 0.79 7.37 7.04", "O 10.32 2.16 6.80", "O 2.82 7.09 5.70", "O -0.30 1.50 5.67", "O 0.88 6.02 4.97", "O 10.38 0.59 4.93", "O -1.65 6.36 4.65", "O 4.76 0.92 4.65", "O 7.87 0.94 4.65", "O 9.53 3.65 4.64", "O 4.87 6.42 4.63", "O 1.75 0.92 4.62", "O -0.03 3.71 4.62", "O 3.19 9.22 4.61"], "others": ["S 1.64 6.44 6.37", "S 11.10 1.07 6.32", "S 6.37 3.62 5.15", "S -3.15 9.20 5.14", "S 7.96 6.38 5.14", "S 6.30 9.19 5.11", "S 0.02 9.20 5.11", "S 3.15 3.63 5.10", "Mo 3.29 7.38 3.68", "Mo 0.12 1.89 3.67", "Mo -0.09 7.26 3.59", "Mo 1.48 4.56 3.58", "Mo 9.42 1.84 3.58", "Mo 4.77 4.62 3.58", "Mo -3.13 7.30 3.57", "Mo 7.99 4.54 3.57", "Mo 4.66 10.07 3.57", "Mo -4.74 10.13 3.57", "Mo -1.58 10.14 3.56", "Mo 6.34 7.30 3.56", "Mo 6.34 1.78 3.56", "Mo 1.61 10.11 3.56", "Mo -1.61 4.57 3.55", "Mo 3.21 1.78 3.54", "S 7.93 6.41 2.01", "S 7.93 0.92 2.01", "S 6.35 3.67 2.01", "S 4.76 6.41 2.01", "S 9.52 3.67 2.01", "S -1.59 6.41 2.01", "S 0.00 9.16 2.01", "S 3.17 9.16 2.01", "S 1.59 6.41 2.01", "S -3.17 9.16 2.01", "S 6.35 9.16 2.01", "S 3.17 3.67 2.01", "S 4.76 0.92 2.01", "S 11.10 0.92 2.01", "S 0.00 3.67 2.01", "S 1.59 0.92 2.00"]}, "run_times": ["r²SCAN+rVV10 relaxation of the starting surface in our DFT code, with other functionals' single points (48 atoms): 445 s on 16 vCPUs (AMD EPYC).", "r²SCAN+rVV10 relaxations of a gas in our DFT code, with other functionals' single points, 8 runs (1 to 4 atoms): 29 to 800 s each on 8 vCPUs (AMD EPYC).", "relaxations with the treatment undone, on the learned potential PET-MAD-S (1.6): 35 s on 16 vCPUs (Intel Xeon Platinum 8488C).", "r²SCAN+rVV10 relaxations of the surfaces that products leave behind, in our DFT code, with other functionals' single points, 2 runs (47 to 52 atoms): 593 to 12,652 s each on 16 vCPUs (AMD EPYC).", "HSE06 single points in our DFT code, from r²SCAN+rVV10's states (47 atoms): 60 s on one H100.", "basin hopping on the learned potentials PET-MAD-XS and PET-MAD-S (1.6), 3 runs (56 atoms): 2,039 to 2,711 s each on 16 vCPUs (AMD EPYC, Intel Xeon).", "random changes to structures, with no calculation: 5 s on 4 vCPUs (AMD EPYC).", "relaxations with a learned potential, and not DFT, 2 runs (56 atoms): 2 to 36 s each on one shared H100.", "r²SCAN+rVV10 relaxations of a coverage's candidates in our DFT code, with other functionals' single points (56 atoms): 2,465 s on 16 vCPUs (AMD EPYC).", "HSE06 single points in our DFT code, from r²SCAN+rVV10's states (52 atoms): 2,438 s on 32 vCPUs (AMD EPYC)."]}